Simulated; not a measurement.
{"formula": "Pb2TcF8", "space_group": "C2/m", "property": "effective masses", "method": {"name": "r²SCAN without spin–orbit coupling or phonons, as the bare bands' conductivity masses, averaged over each edge's carriers at 300 K", "program": "The DFT code and BoltzTraP2 26.3.1"}, "notes": ["A carrier's mass is the harmonic mean over directions.", "The distance to the next band is the least at one k-point, among the states within 0.1 eV of the edge.", "Spin–orbit coupling on its heavy atoms can change the masses markedly.", "The moments are held in their order, which a real crystal may have lost at 300 K. Another order, even of nearly the same energy, can halve or double a heavy mass.", "Values are capped at 50 mₑ. A heavier mass is only rough, and the interpolation's noise can make it far too light.", "The remaining notes are on the crystal's structure and ground state.", "r²SCAN can choose the wrong magnetic order, or give one to a crystal that really has none."], "caution": "Some of these results are doubtful; see the notes after them.", "values": {"electron_mass_mₑ": 22, "electron_masses_by_direction_mₑ": {"along b": 7.6, "at 31° from [101]": "over 50", "at 12° from [10−1]": "over 50"}, "electron_density_of_states_mass_mₑ": 18, "effective_density_of_conduction_states_at_300_K_per_cm3": 1.9e+21, "distance_to_the_next_conduction_band_of_its_spin_eV": 0.15, "hole_mass_mₑ": 38, "hole_masses_by_direction_mₑ": {"along a": 21, "along b": 37, "normal to the ab plane": "over 50"}, "hole_density_of_states_mass_mₑ": 16, "effective_density_of_valence_states_at_300_K_per_cm3": 1.6e+21, "distance_to_the_next_valence_band_of_its_spin_eV": 0.01}, "structure": {"cell": {"a": 10.436, "b": 7.655, "c": 4.773, "beta": 108.97}, "sites": [["Pb", "4i", 0.3429, 0, 0.6547], ["Tc", "2a", 0, 0, 0], ["F", "4i", 0.12, 0, 0.7686], ["F", "4i", 0.4182, 0, 0.1849], ["F", "8j", 0.1171, 0.1793, 0.2474]], "relaxed_in": "r²SCAN", "starting_structure": "a calculated one from the Alexandria database"}, "ground_state": {"method": "r²SCAN", "program": "dft", "energy_above_hull_meV_per_atom": 0, "magnetic_order": "antiferromagnetic"}, "notes_on_the_results": {"notes": ["Electrons: 7.60 mₑ along b, 210 at 31° from [101] and 1700 at 12° from [10−1], with a harmonic mean of 21.9. Their density-of-states mass, with all bands and valleys, is 17.8 mₑ. At the edge's own wavevector, the next band of its spin lies 0.24 eV higher. Among the states within 0.1 eV of the edge, that vertical distance falls to about 0.15 eV.", "Holes: 21.4 mₑ along a, 36.8 along b and 190 normal to the ab plane, with a harmonic mean of 38.0. Their density-of-states mass, with all bands and valleys, is 15.6 mₑ. At the edge's own wavevector, the next band of its spin lies 0.04 eV lower. Among the states within 0.1 eV of the edge, that vertical distance falls to about 0.01 eV.", "The magnetic cell is twice as large as the crystal's primitive cell. That folds the bands, so the next band can be the same one, brought from another wavevector.", "The remaining notes are on the crystal's structure and ground state.", "Without a U, the gap in r²SCAN of a compound with moments on an open d shell can be several times too narrow."], "on_the_method": {"known_error": "We have no test on magnets or on bands as narrow as its electrons' and holes', whose masses depend strongly on the functional, and whose real carriers often hop as small polarons."}}, "run_times": {"this_property": ["r²SCAN single point with band energies, 4 runs (22 atoms, 128 k-points, spin-polarised): from 15 s (bands at 46 k-points) to 1.7 min (bands at 320 k-points) on 16 vCPUs, summing to 2.9 min.", "BoltzTraP2, band interpolation and Boltzmann transport (22 atoms, 12 bands, 124 irreducible k-points): 6 s on 4 vCPUs (AMD EPYC).", "Together these used 47 vCPU-minutes."]}}